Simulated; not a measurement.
{"formula": "Y3Au8Al3", "space_group": "C2/m", "property": "plasma frequency and Fermi velocity", "method": {"name": "r²SCAN", "program": "The DFT code and BoltzTraP2 26.3.1", "known_error": "In our tests on 28 metals, its plasma frequencies missed the measured ones by 13% in the median and were mostly too high, most of all in the magnets Fe and FeSn, at 1.7 and 2.6 times the measured."}, "notes": ["BoltzTraP2 interpolated the bands from 4591 irreducible k-points. The sums over the Fermi surface are at 300 K, without spin–orbit coupling. The plasma frequency is Drude's, unscreened. All electrons are taken to have one mean free path λ, which isn't calculated. Correlations that make electrons heavier are left out."], "values": {"plasma_frequency_eV": 3.83, "rms_fermi_velocity_1e5_m_per_s": 5.2, "resistivity_times_mean_free_path_1e-16_ohm_m2": 18.7, "lowest_plasma_frequency_eV": 3.16, "highest_plasma_frequency_eV": 4.67, "resistivity_times_mean_free_path_along_best_axis_1e-16_ohm_m2": 12.7, "resistivity_times_mean_free_path_along_worst_axis_1e-16_ohm_m2": 27.0}, "structure": {"cell": {"a": 16.08, "b": 4.562, "c": 8.918, "beta": 123.18}, "sites": [["Y", "2a", 0, 0, 0], ["Y", "4i", 0.2931, 0, 0.2703], ["Au", "4i", 0.1293, 0, 0.8413], ["Au", "4i", 0.1402, 0, 0.4288], ["Au", "4i", 0.3505, 0, 0.9616], ["Au", "4i", 0.492, 0, 0.6588], ["Al", "2c", 0, 0, 0.5], ["Al", "4i", 0.3313, 0, 0.6683]], "relaxed_in": "r²SCAN", "starting_structure": "a calculated one from the Alexandria database"}, "ground_state": {"method": "r²SCAN", "program": "dft", "energy_above_hull_meV_per_atom": 5, "magnetic_order": "none"}, "notes_on_the_results": {"notes": ["The plasma frequency is 4.67 eV along b, 3.50 normal to the ab plane and 3.16 along a, with a root mean square of 3.83. On their own k-mesh, these sums have 0.41 states per eV and atom at the Fermi level.", "The resistivity times λ is 12.7 × 10⁻¹⁶ Ω m² along b, 22.2 at 11° from the normal to the ab plane and 27.0 at 11° from a, with a harmonic mean of 18.7."]}, "run_times": {"this_property": ["r²SCAN single point with band energies, 14 runs (14 atoms, 189 k-points): from 17 s (bands at 88 k-points) to 53 s (bands at 919 k-points) on 16 vCPUs (AMD EPYC), summing to 9.5 min.", "BoltzTraP2, band interpolation and Boltzmann transport, 4 runs (14 atoms, 7 bands): from 3 s (88 irreducible k-points) to 13 s (1,566 irreducible k-points) on 4 vCPUs (AMD EPYC), summing to 24 s.", "BoltzTraP2, band interpolation and Boltzmann transport (14 atoms, 7 bands, 4,591 irreducible k-points): 49 s on 32 vCPUs (Intel Xeon).", "Together these used 3.0 vCPU-hours."]}}